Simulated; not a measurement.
{"formula": "Tl3U2PuTe6", "space_group": "C2/m", "property": "a calculation that gave no result", "of": {"calculation": "an absorption spectrum", "settings": {"gap": "HSE06", "wavelength": 589, "thickness": 500}}, "method": {"name": "an absorption spectrum, for the crystal as relaxed in r²SCAN+rVV10", "program": "dft"}, "notes": ["The remaining notes are on the crystal's structure and ground state.", "A partly filled 5f shell has several states in r²SCAN, and a calculation can end in one that is up to 0.1 eV per atom above the lowest, with another gap and another ranking of the magnetic orders.", "The ground state's moments on uranium and plutonium are the spins alone, without the orbital moments that spin–orbit coupling brings. The real moments on uranium and plutonium, and their order, may be quite different, or they may vanish.", "The ground state leaves out spin–orbit coupling, which may narrow its gap.", "r²SCAN+rVV10 can choose the wrong magnetic order, or give one to a crystal that really has none."], "caution": "The crystal's structure or ground state is in some doubt; see the notes after the results.", "structure": {"cell": {"a": 7.779, "b": 13.416, "c": 8.552, "beta": 107.43}, "sites": [["Tl", "2a", 0, 0, 0], ["Tl", "4g", 0, 0.3333, 0], ["U", "4h", 0, 0.1668, 0.5], ["Pu", "2d", 0, 0.5, 0.5], ["Te", "4i", 0.2397, 0, 0.721], ["Te", "8j", 0.2414, 0.3332, 0.7218]], "relaxed_in": "r²SCAN+rVV10", "starting_structure": "a calculated one from the Alexandria database"}, "ground_state": {"method": "r²SCAN+rVV10", "program": "dft", "energy_above_hull_meV_per_atom": 0, "magnetic_order": "antiferromagnetic"}, "notes_on_the_results": {"notes": ["It was stopped before it finished.", "The remaining notes are on the crystal's structure and ground state.", "In r²SCAN+rVV10, a gap as narrow as this crystal's is often half the real one, or less."]}, "run_times": {"this_calculation": ["r²SCAN+rVV10 single point with independent-particle optics, with its SCF unconverged (24 atoms, 120 k-points, 216 empty bands, spin-polarised): 46 min on 16 vCPUs (Intel Xeon).", "r²SCAN+rVV10 single point with independent-particle optics, unfinished (24 atoms, 120 k-points, 216 empty bands, spin-polarised): 5.0 h on 16 vCPUs (Intel Xeon).", "Together these used 92 vCPU-hours."]}}